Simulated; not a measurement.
{"formula": "Mn2P4O13", "space_group": "C222_1", "property": "refractive index and optical absorption", "method": {"name": "r²SCAN+U by independent particles, moved to HSE06's gap, without excitons, local fields, phonons or spin–orbit coupling", "program": "dft", "known_error": "We have no test on magnets, and in our tests on 54 other crystals with direct gaps over 1.2 eV, it missed the refractive index measured below the gap by 3% on average."}, "notes": ["In a magnet one shift for all transitions is crude, and those within an ion's own shell, which colour many such crystals, are missing.", "The onsets share the error of HSE06's gap. In our tests on 44 magnetic insulators of 3d metals, HSE06 missed the measured gap, mostly an edge of absorption, by 0.7 eV on average, and was usually too wide.", "The remaining notes are on the crystal's structure and ground state.", "In our tests on oxides, the gap in r²SCAN with a U missed measured ones by 0.5 eV on average, and was about as often too wide as too narrow.", "r²SCAN+U can choose the wrong magnetic order, or give one to a crystal that really has none."], "caution": "The crystal's structure or ground state is in some doubt; see the notes after the results.", "structure": {"cell": {"a": 6.969, "b": 15.646, "c": 8.225}, "sites": [["Mn", "8c", 0.219, 0.1458, 0.127], ["P", "8c", 0.2238, 0.4399, 0.2773], ["P", "8c", 0.2124, 0.3403, 0.9861], ["O", "4b", 0, 0.4401, 0.25], ["O", "8c", 0.0225, 0.3657, 0.9191], ["O", "8c", 0.1359, 0.1643, 0.3516], ["O", "8c", 0.2046, 0.0823, 0.601], ["O", "8c", 0.2082, 0.0267, 0.1756], ["O", "8c", 0.2125, 0.1291, 0.8917], ["O", "8c", 0.2178, 0.2645, 0.1004]], "relaxed_in": "r²SCAN+U (U = 1.7 eV on Mn)", "starting_structure": "a calculated one from the Materials Project"}, "values": {"refractive_index_at_long_wavelengths": 1.74, "electronic_permittivity": 3.02, "refractive_index_at_589_nm": 1.77, "refractive_index_at_589_nm_by_polarisation": {"along a": 1.65, "along b": 1.82, "along c": 1.84}, "birefringence_at_long_wavelengths": 0.158, "birefringence_at_589_nm": 0.191, "abbe_number": 25, "onset_of_direct_absorption_at_1_per_μm_eV": 3.44, "onset_above_band_gap_eV": 0.14, "onset_of_direct_absorption_at_10_per_μm_eV": 3.99, "direct_absorption_at_589_nm_per_μm": 0, "efficiency_of_an_ideal_solar_cell_0.5_μm_thick_by_direct_absorption_percent": 1.5}, "ground_state": {"method": "r²SCAN+U", "program": "dft", "energy_above_hull_meV_per_atom": 40, "magnetic_order": "antiferromagnetic"}, "notes_on_the_results": {"notes": ["Every transition is moved up by 1.54 eV, which makes the least direct gap 3.32 eV, as in HSE06. That is also its band gap, to within 0.02 eV.", "The transition across r²SCAN+U's least direct gap is forbidden or nearly so: its Kane energy 2|p|²/m is under 0.01 eV. The first transition at that point whose mean Kane energy is 1 eV or more lies 2.39 eV higher.", "Some polarisation reaches 1 per μm at 3.38 eV, and at 3.87 eV all of them do, a spread of 0.49 eV. By axis, it is first reached at 3.87 eV along a, 3.38 eV along b and 3.47 eV along c. In between, the strongest absorption falls back to 1.3 per μm, at 3.51 eV.", "Up to 10 eV, the mean ε₂, smoothed by 0.1 eV, has peaks of 0.93 at 4.6 eV and 1.9 at 6.6 eV.", "The remaining notes are on the crystal's structure and ground state.", "Another structure of this formula, one from the Materials Project in space group P2_1/c, lies 30 meV per atom below the crystal."]}, "run_times": {"this_property": ["HSE06 single point with band energies (76 atoms, 4 k-points, bands at 6 k-points, spin-polarised): 69 s on 32 vCPUs (AMD EPYC).", "r²SCAN+U single point with independent-particle optics (76 atoms, 48 k-points, 24-point k-mesh for the optics, 499 bands, k·p interpolation between the k-points, spin-polarised): 5.0 min on 16 vCPUs (AMD EPYC).", "r²SCAN+U single point with independent-particle optics (76 atoms, 48 k-points, 1 k-point for the optics, 142 empty bands, spin-polarised): 4.5 min on 16 vCPUs (AMD EPYC).", "Together these used 3.2 vCPU-hours."]}}